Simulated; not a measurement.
{"formula": "Li3LaY2Se6", "space_group": "C2/m", "property": "lattice thermal conductivity", "of": {"temperature_K": 300}, "method": {"name": "the phonons' Boltzmann equation with three-phonon, four-phonon and isotope scattering, and wave-like tunnelling between branches, on forces from r²SCAN", "program": "The DFT code, phono3py 4.13 and FourPhonon 1.3, with our own scripts for the force constants", "known_error": "In our tests near 300 K, some in PBEsol, crystals that were too anharmonic for this method or had imaginary modes came out at 0.3 to 4 times the measured value."}, "notes": ["La and Y are ordered here on sites with like surroundings, over which a real sample may mix them at random. The conductivity is the ordered model's. Scattering by disorder is left out, so the disordered alloy's may be several times lower, above all where it mixes unlike masses.", "An element's sites are numbered in the order in which the structure lists them.", "Wavevectors q are in the reciprocal axes of the conventional cell.", "The remaining notes are on the crystal's structure and ground state.", "The gap in r²SCAN is typically 20 to 30% too narrow, by our tests."], "caution": "Some of these results are doubtful; see the notes after them.", "values": {"conductivity_W_per_m_K": null}, "structure": {"cell": {"a": 7.177, "b": 12.445, "c": 6.925, "beta": 110.05}, "sites": [["Li", "2a", 0, 0, 0], ["Li", "4g", 0, 0.3275, 0], ["La", "2d", 0, 0.5, 0.5], ["Y", "4h", 0, 0.1663, 0.5], ["Se", "4i", 0.2386, 0, 0.7555], ["Se", "8j", 0.2434, 0.1729, 0.2469]], "relaxed_in": "r²SCAN", "starting_structure": "a calculated one from the Alexandria database"}, "ground_state": {"method": "r²SCAN", "program": "dft", "energy_above_hull_meV_per_atom": 16, "magnetic_order": "none"}, "notes_on_the_results": {"notes": ["The conductivity isn't settled, since at 300 K the calculated widths of its phonons are on average 21.4% of their frequencies, counting none as over 100%, and we trust this perturbation theory only up to 8%. Without four-phonon scattering, whose calculated rates are unsure once they are so high, the mean width would be 4.9%. The fitted force constants give no imaginary phonon.", "The solution itself came to 0.80 W/(m K), as a mean over directions. That and the figures below may be far off, and count as no values. In our tests, crystals that were too anharmonic mostly came out at 0.4 to 0.9 times their measured conductivities, but CuI at 4 times. The force constants were fitted to the forces in 118 randomly displaced supercells, with Born charges found by perturbation theory with r²SCAN.", "By direction, the solution came to 0.90 W/(m K) along a, 0.92 along b and 0.61 along c, and its principal values are 0.57, 0.90 and 0.92. The lowest lies along the normal to a and b.", "The heat capacity is 1.64 MJ/(m³ K). In displacements as large as classical thermal motion's, the cubic forces are 20% of the harmonic ones. The strongest bonds set that figure, which says little of a loosely held atom. Over all the modes, most of which carry little heat, the phonons' widths are on average 21.4% of their frequencies, and would be 4.9% without four-phonon scattering. Four-phonon collisions make 33% of the scattering of those that carry the heat.", "Half of the heat is carried by phonons below 37 cm⁻¹, and nine tenths below 95, in a spectrum that reaches 308. Half is carried by free paths of over 7.9 nm, in modes that hold 0.68% of the heat capacity. Half is carried by phonons that are faster than 2.3 km/s, and half by those that live longer than 3.2 ps. These medians follow whichever modes still carry the heat, so more scattering can raise them.", "By frequency, in steps of 25 cm⁻¹ from zero, the shares of the heat are 30, 36, 17, 8, 1, 1, 1, 1 and 2%, with 4% above 225. By branch, counted from the lowest at each wavevector, the first 6 carry 12, 41, 22, 5, 5 and 2%, and the other 30 together 13%.", "These are the 8 modes with the largest shares of the heat on this mesh of 810 wavevectors, each with its number of equivalent wavevectors, its frequency, speed and lifetime, and their joint share: branch 2 at q = (0, 1/5, 0), ×2, 14 cm⁻¹, 2.6 km/s, 50 ps, 4.3%; branch 2 at q = (1/9, 0, −1/9), ×2, 16 cm⁻¹, 2.5 km/s, 46 ps, 3.7%; branch 3 at q = (1/9, 0, 0), ×2, 24 cm⁻¹, 4.3 km/s, 13 ps, 2.8%; branch 2 at q = (1/9, 1/5, 0), ×4, 20 cm⁻¹, 2.6 km/s, 19 ps, 2.6%; branch 2 at q = (0, 1/5, 1/9), ×4, 19 cm⁻¹, 2.4 km/s, 22 ps, 2.5%; branch 3 at q = (0, 1/5, 0), ×2, 23 cm⁻¹, 4.3 km/s, 9.5 ps, 2.1%; branch 3 at q = (0, 0, 1/9), ×2, 20 cm⁻¹, 3.5 km/s, 13 ps, 1.9%; branch 3 at q = (1/9, 1/5, −1/9), ×4, 35 cm⁻¹, 4.1 km/s, 5.2 ps, 1.9%. The modes nearest Γ also stand for the longer waves that the mesh misses, so their shares, and those of the lowest frequencies, depend on the mesh. The four-phonon rates are sampled at random, so the lifetime and share of a mode that is scattered mostly that way can be far off.", "It would be 49% higher without four-phonon scattering, the same with one isotope of each element, and the same by relaxation times, which treat every collision as resisting the flow. Tunnelling between modes gives 35% of it, or 0.28 W/(m K), which is left out of the shares of the heat above. Our own correction for the longest sound waves, which phono3py's mesh samples poorly, gives 9% of the conductivity. In grains of 100 nm, whose walls scatter every phonon, it is 0.71 W/(m K), or 89% as much. That includes 0.28 W/(m K) of tunnelling, which was calculated again with the walls' scattering added to the modes' widths. Of the heat in those grains, tunnelling aside, half is carried below 43 cm⁻¹ and nine tenths below 127, and the lowest three branches carry 69%. With tunnelling, the conductivity within such a grain is 0.80 W/(m K) along a, 0.82 along b and 0.54 along c. Tunnelling isn't calculated again for the mean values without four-phonon scattering and with one isotope of each element, but is held at 0.28 W/(m K).", "By the fitted force constants, the lowest optical mode at Γ is 56 cm⁻¹, with 48% of its kinetic energy on La, 37% on Se (24% on Se2 and 14% on Se1) and 13% on Y; and the lowest mode of the waves that double the cell, at q = (0, 0, 1/2), is 31 cm⁻¹, moving the atoms mostly along b, with 55% of its kinetic energy on Se (36% on Se2 and 19% on Se1), 24% on Y and 20% on La. Under 40 cm⁻¹ the fit can be off by tens of cm⁻¹, and can hide a weak instability. A mode can be low because its atoms are heavy, so these shares needn't show which atom is held most loosely.", "At 300 K its phonons are strongly damped. Heat then also shifts their frequencies, which is left out, and can change the value by a third or more.", "A separate calculation of its harmonic spectrum, by frozen waves, found no imaginary mode at its own wavevectors."]}, "run_times": {"this_property": ["Drawing of randomly displaced supercells: 1 s on 4 vCPUs (AMD EPYC).", "r²SCAN single point, 116 runs: from 6 s (36 atoms, 9 k-points) to 83 s (60 atoms, 6 k-points) on 16 vCPUs, summing to 45 min.", "r²SCAN single point, 6 runs (36 atoms): from 20 s (6 k-points) to 34 s (2×2×2 k-mesh) on 4 vCPUs (Intel Xeon), summing to 2.7 min.", "r²SCAN DFPT permittivity and Born charges with their ground state (12 atoms, 60 k-points, further k-points of its own for the field's response): 34 s on 16 vCPUs (Intel Xeon).", "phono3py and FourPhonon, phonon Boltzmann transport with three-phonon scattering and randomly sampled four-phonon processes, after a fit of force constants to given forces (12 atoms, 810 three-phonon q-points): 5.9 min on 16 vCPUs (Intel Xeon).", "Together these used 14 vCPU-hours."]}}